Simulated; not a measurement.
{"material": "amorphous Ti₀.₈Ca₀.₂O₁.₈ on Si", "family": "amorphous insulators on silicon, germanium and other cubic channels", "design": {"channel": "Si", "host": "Ti", "guest": "Ca", "share": 0.2, "nitrogen": 0}, "what": "one periodic stack of amorphous Ti₀.₈Ca₀.₂O₁.₈ and Si(001), with two interfaces", "formula": "Ca8Ti32O88Si88", "method": "A stack is periodic, with two abrupt interfaces on Si(001), and has no native oxide, interlayer, hydrogen or fixed charge. The insulator has just enough extra anions to take the electrons of the faces' cut bonds. The insulator was melted and quenched between the faces by the learned potential PET-MAD, with every mass set to 25 u, under restraints that keep the channel whole, its back bonds free of anions, the anions apart and the film unpolarised. Then r²SCAN relaxed it for up to about eight steps at one k-point, with the channel's inner planes held, and lined up the two sides by the potentials at their atoms. The insulator's edges are medians over 6 cells of the glass alone, which PET-MAD quenched and r²SCAN relaxed. They are from PBE0 with 1/ε∞ of exact exchange, in one snapshot of PET-MAD's zero-point and 300 K vibrations. The channel's edges are HSE06's at r²SCAN's lattice, with the valence edge raised as spin–orbit coupling raises r²SCAN's. The code is our DFT code, but for the channel's lattice and spin–orbit shift and the glass's ε∞, which are VASP's.", "check_against_measurements": {"summary": "This method failed its check, against internal photoemission from one group on 12 channels and photoemission from seven groups on silicon. Between channels, a change in the insulator's conduction edge over the channel's valence edge was 0.68 eV off (root mean square), where 0.5 was allowed and predicting no change gives 0.70. A change of insulator was 0.69 eV off for electrons, against 0.64, and 0.87 for holes, against 0.92. Without silica, both were about twice as far off as predicting no change. Against internal photoemission, the conduction edges of insulators other than silica lay 0.5 eV too low on silicon, on average, and 0.5 eV too high on germanium. Barriers for holes were 0.7 eV too high on average, and Al₂O₃'s and HfO₂'s on silicon 0.9 to 2.3 eV too high. Nine of the alloy channels weren't compared, SiGe among them. The channel's gap, which the barrier for electrons subtracts, is unchecked, as are the density, the permittivity and the bonds.", "properties": {}}, "caveats": ["The potential feels no long-range field, and it sets where the ions near the interface end up, and so the interface's dipole. Melting eight pairs again in r²SCAN moved their mean barriers by up to 0.7 eV, and the standard errors leave that out.", "A stack has a gap if r²SCAN gives it over 0.3 eV at its one k-point. The others are averaged in, and the mean is unsound if they are the majority.", "By our own rule, a cell is partly crystallised if its cations' strongest Bragg peak is over half a perfect crystal's. Glassy ones have 0.15 to 0.4 of it, and some lie between.", "The hybrid's gaps of these glasses can miss those of real films by about 2 eV either way. Silica's is 9.9 eV against a measured 8.9 (Afanas'ev and Stesmans, 2000)."], "against_photoemission": "This very pair wasn't compared. In the check's TiO₂ on Si, the barrier for holes is 1.13 eV above one group's measured value. This design may miss by another amount.", "this_stack": {"electron_barrier_ev": 0.275, "hole_barrier_ev": 3.532, "r2scan_gap_at_one_k_point_ev": 0.498}, "mean_of_all_stacks": {"electron_barrier_ev": 0.418, "hole_barrier_ev": 3.389, "percent_with_a_gap": 70.0}, "partly_crystallised": false, "strongest_bragg_peak_of_the_cations": 0.221, "mean_atom_of_the_channel_faces": {"bonds_to_insulator_anions": 2.0, "bonds_to_insulator_cations": 0.0, "bonds_along_the_face": 0.0, "share_with_under_four_bonds": 0.0}, "largest_force_left_ev_angstrom": 0.085, "quench_ps": 13.8, "structure_from_learned_potential": {"lattice_angstrom": [[10.88, 0.0, 0.0], [0.0, 10.88, 0.0], [0.0, 0.0, 29.702]], "sites_fractional": [["Si", 0.0128, 0.0348, 0.4615], ["Si", 0.2276, 0.2391, 0.462], ["Si", 0.0205, 0.509, 0.4521], ["Si", 0.2252, 0.7189, 0.4657], ["Si", 0.5193, 0.0102, 0.4617], ["Si", 0.7308, 0.2166, 0.4551], ["Si", 0.5171, 0.5257, 0.4623], ["Si", 0.7287, 0.7269, 0.4554], ["Si", 0.1316, 0.3711, 0.4088], ["Si", 0.3721, 0.1222, 0.4178], ["Si", 0.123, 0.8758, 0.4207], ["Si", 0.3722, 0.6267, 0.4148], ["Si", 0.6226, 0.3753, 0.4168], ["Si", 0.8756, 0.122, 0.4083], ["Si", 0.6221, 0.8732, 0.4118], ["Si", 0.8696, 0.6172, 0.4113], ["Si", 0.9997, 0.2509, 0.3649], ["Si", 0.248, 0.9971, 0.3702], ["Si", 0.9989, 0.753, 0.3695], ["Si", 0.2548, 0.5011, 0.366], ["Si", 0.4954, 0.2498, 0.3696], ["Si", 0.7488, 0.9951, 0.3653], ["Si", 0.4962, 0.7493, 0.3669], ["Si", 0.7456, 0.4935, 0.3666], ["Si", 0.125, 0.125, 0.3205], ["Si", 0.375, 0.375, 0.3205], ["Si", 0.125, 0.625, 0.3205], ["Si", 0.375, 0.875, 0.3205], ["Si", 0.625, 0.125, 0.3205], ["Si", 0.875, 0.375, 0.3205], ["Si", 0.625, 0.625, 0.3205], ["Si", 0.875, 0.875, 0.3205], ["Si", 0.0, 0.0, 0.2747], ["Si", 0.25, 0.25, 0.2747], ["Si", 0.0, 0.5, 0.2747], ["Si", 0.25, 0.75, 0.2747], ["Si", 0.5, 0.0, 0.2747], ["Si", 0.75, 0.25, 0.2747], ["Si", 0.5, 0.5, 0.2747], ["Si", 0.75, 0.75, 0.2747], ["Si", 0.125, 0.375, 0.2289], ["Si", 0.375, 0.125, 0.2289], ["Si", 0.125, 0.875, 0.2289], ["Si", 0.375, 0.625, 0.2289], ["Si", 0.625, 0.375, 0.2289], ["Si", 0.875, 0.125, 0.2289], ["Si", 0.625, 0.875, 0.2289], ["Si", 0.875, 0.625, 0.2289], ["Si", 0.0, 0.25, 0.1831], ["Si", 0.25, 0.0, 0.1831], ["Si", 0.0, 0.75, 0.1831], ["Si", 0.25, 0.5, 0.1831], ["Si", 0.5, 0.25, 0.1831], ["Si", 0.75, 0.0, 0.1831], ["Si", 0.5, 0.75, 0.1831], ["Si", 0.75, 0.5, 0.1831], ["Si", 0.125, 0.125, 0.1374], ["Si", 0.375, 0.375, 0.1374], ["Si", 0.125, 0.625, 0.1374], ["Si", 0.375, 0.875, 0.1374], ["Si", 0.625, 0.125, 0.1374], ["Si", 0.875, 0.375, 0.1374], ["Si", 0.625, 0.625, 0.1374], ["Si", 0.875, 0.875, 0.1374], ["Si", 0.0008, 0.0021, 0.09], ["Si", 0.2483, 0.251, 0.0893], ["Si", 0.0019, 0.4983, 0.0906], ["Si", 0.2546, 0.7466, 0.0901], ["Si", 0.5015, 0.9995, 0.0919], ["Si", 0.7487, 0.2495, 0.0902], ["Si", 0.4975, 0.5005, 0.0889], ["Si", 0.7501, 0.75, 0.0912], ["Si", 0.1223, 0.3728, 0.0414], ["Si", 0.3766, 0.123, 0.0457], ["Si", 0.1347, 0.8815, 0.046], ["Si", 0.3714, 0.6176, 0.0395], ["Si", 0.6214, 0.3744, 0.0432], ["Si", 0.8743, 0.1239, 0.0431], ["Si", 0.6279, 0.8764, 0.0453], ["Si", 0.8759, 0.6263, 0.0456], ["Si", 0.9739, 0.2694, 0.9964], ["Si", 0.2827, 0.9792, 0.9974], ["Si", 0.0229, 0.7439, 0.0034], ["Si", 0.2132, 0.5194, 0.9915], ["Si", 0.5151, 0.2258, 0.9986], ["Si", 0.7295, 0.0228, 0.9958], ["Si", 0.4868, 0.7668, 0.9999], ["Si", 0.7687, 0.4793, 0.9997], ["O", 0.0967, 0.4463, 0.833], ["Ti", 0.685, 0.1779, 0.6912], ["O", 0.2165, 0.7087, 0.8926], ["O", 0.9452, 0.9441, 0.6639], ["O", 0.6738, 0.5502, 0.7286], ["O", 0.2574, 0.0299, 0.9464], ["O", 0.5871, 0.7945, 0.749], ["Ti", 0.385, 0.5753, 0.6564], ["Ti", 0.8771, 0.6463, 0.8566], ["O", 0.7636, 0.9717, 0.9463], ["Ti", 0.5776, 0.4091, 0.7346], ["O", 0.6824, 0.1801, 0.8591], ["Ti", 0.4037, 0.039, 0.9043], ["O", 0.1538, 0.0267, 0.6578], ["Ti", 0.4217, 0.7815, 0.7322], ["O", 0.9741, 0.559, 0.5789], ["Ti", 0.9935, 0.4876, 0.7904], ["O", 0.484, 0.6739, 0.8695], ["Ti", 0.7206, 0.0311, 0.879], ["Ti", 0.7211, 0.9143, 0.7619], ["Ti", 0.2834, 0.4974, 0.7763], ["O", 0.078, 0.2343, 0.6908], ["O", 0.5216, 0.2424, 0.7095], ["Ti", 0.4568, 0.3534, 0.8993], ["O", 0.456, 0.4883, 0.5109], ["Ti", 0.0257, 0.0647, 0.6994], ["O", 0.2741, 0.7308, 0.5163], ["O", 0.663, 0.8323, 0.568], ["O", 0.1195, 0.6351, 0.992], ["O", 0.415, 0.1736, 0.8632], ["O", 0.7541, 0.6632, 0.6449], ["O", 0.7317, 0.6718, 0.884], ["Ca", 0.1609, 0.6761, 0.5893], ["O", 0.183, 0.8863, 0.5922], ["O", 0.3455, 0.9123, 0.873], ["O", 0.9325, 0.8107, 0.8543], ["Ca", 0.2782, 0.1717, 0.7206], ["O", 0.6838, 0.957, 0.8216], ["Ti", 0.9841, 0.1944, 0.8873], ["O", 0.6257, 0.1638, 0.6366], ["O", 0.1177, 0.1397, 0.4752], ["O", 0.8884, 0.3158, 0.5776], ["O", 0.1224, 0.531, 0.7472], ["O", 0.76, 0.0517, 0.5655], ["O", 0.3664, 0.5613, 0.5938], ["O", 0.9347, 0.3527, 0.7607], ["O", 0.4524, 0.4586, 0.7669], ["O", 0.8815, 0.3036, 0.8653], ["Ti", 0.2429, 0.9435, 0.7783], ["Ti", 0.9991, 0.8275, 0.7967], ["Ca", 0.8054, 0.47, 0.6246], ["O", 0.9877, 0.4293, 0.4965], ["O", 0.3283, 0.0865, 0.7901], ["O", 0.2566, 0.7484, 0.6602], ["Ti", 0.3478, 0.7464, 0.853], ["O", 0.2775, 0.3134, 0.5062], ["Ca", 0.5509, 0.1291, 0.7994], ["O", 0.4429, 0.3043, 0.5842], ["O", 0.1371, 0.9071, 0.8234], ["O", 0.3494, 0.9228, 0.7133], ["O", 0.7812, 0.8117, 0.7068], ["O", 0.0, 0.5878, 0.8926], ["O", 0.7159, 0.5429, 0.955], ["O", 0.9541, 0.6603, 0.7931], ["O", 0.1222, 0.0416, 0.7468], ["Ti", 0.8815, 0.7802, 0.6551], ["O", 0.7452, 0.3411, 0.688], ["O", 0.1134, 0.618, 0.4686], ["Ti", 0.8023, 0.8807, 0.548], ["O", 0.4547, 0.2408, 0.948], ["O", 0.8073, 0.7906, 0.4953], ["O", 0.6062, 0.4193, 0.8729], ["O", 0.0113, 0.6917, 0.67], ["Ca", 0.0936, 0.8913, 0.9013], ["O", 0.6228, 0.1191, 0.47], ["Ti", 0.2707, 0.2366, 0.8316], ["O", 0.9307, 0.013, 0.5071], ["Ti", 0.5843, 0.5922, 0.9116], ["O", 0.9225, 0.8355, 0.5919], ["O", 0.5606, 0.001, 0.9047], ["O", 0.3176, 0.379, 0.8655], ["Ti", 0.3035, 0.9124, 0.6411], ["O", 0.4222, 0.8684, 0.6058], ["O", 0.2747, 0.596, 0.8247], ["Ca", 0.5506, 0.0197, 0.5808], ["O", 0.6579, 0.0472, 0.7356], ["O", 0.0164, 0.2143, 0.9482], ["O", 0.1295, 0.7958, 0.7472], ["O", 0.8633, 0.1459, 0.7007], ["O", 0.5583, 0.7217, 0.9547], ["O", 0.8988, 0.0548, 0.8803], ["Ti", 0.6598, 0.6888, 0.6979], ["O", 0.3949, 0.0901, 0.6405], ["Ti", 0.1527, 0.6727, 0.7072], ["Ti", 0.3528, 0.4082, 0.5527], ["O", 0.2089, 0.5258, 0.662], ["O", 0.3617, 0.813, 0.7909], ["O", 0.0162, 0.1083, 0.5819], ["O", 0.326, 0.6272, 0.7294], ["O", 0.6159, 0.6381, 0.477], ["O", 0.464, 0.4874, 0.934], ["O", 0.2582, 0.3217, 0.7772], ["O", 0.3876, 0.8737, 0.9855], ["Ti", 0.4512, 0.2412, 0.6447], ["O", 0.17, 0.3895, 0.5851], ["O", 0.4899, 0.4564, 0.6708], ["O", 0.8271, 0.4969, 0.8239], ["O", 0.6275, 0.1301, 0.9896], ["O", 0.659, 0.318, 0.7824], ["O", 0.2098, 0.4789, 0.9385], ["Ti", 0.7341, 0.3547, 0.8381], ["O", 0.4977, 0.7052, 0.6765], ["O", 0.1345, 0.1774, 0.8564], ["O", 0.8718, 0.3766, 0.9858], ["O", 0.9755, 0.809, 0.9583], ["O", 0.8087, 0.2426, 0.5002], ["O", 0.9796, 0.421, 0.6611], ["Ca", 0.7752, 0.7627, 0.9519], ["Ti", 0.0097, 0.4174, 0.5569], ["Ti", 0.9184, 0.3119, 0.7036], ["O", 0.2966, 0.3018, 0.6626], ["Ti", 0.8765, 0.1543, 0.5476], ["O", 0.485, 0.9493, 0.5091], ["Ti", 0.048, 0.9684, 0.6098], ["Ti", 0.1489, 0.3748, 0.6487], ["O", 0.8913, 0.9275, 0.7693], ["Ti", 0.163, 0.5473, 0.8835], ["Ca", 0.4691, 0.7501, 0.543]]}, "structure_after_r2scan": {"lattice_angstrom": [[10.88, 0.0, 0.0], [0.0, 10.88, 0.0], [0.0, 0.0, 29.702]], "sites_fractional": [["Si", 0.0141, 0.0376, 0.4609], ["Si", 0.2283, 0.24, 0.4612], ["Si", 0.0233, 0.5111, 0.452], ["Si", 0.2261, 0.7202, 0.4647], ["Si", 0.521, 0.0122, 0.4606], ["Si", 0.7305, 0.2184, 0.4542], ["Si", 0.5181, 0.527, 0.4617], ["Si", 0.7282, 0.7286, 0.455], ["Si", 0.1322, 0.3729, 0.4088], ["Si", 0.3725, 0.123, 0.4179], ["Si", 0.123, 0.8767, 0.421], ["Si", 0.3723, 0.627, 0.4147], ["Si", 0.6231, 0.3767, 0.4168], ["Si", 0.8763, 0.1239, 0.4083], ["Si", 0.623, 0.8745, 0.4114], ["Si", 0.8708, 0.6182, 0.4122], ["Si", 0.0005, 0.2519, 0.3646], ["Si", 0.248, 0.9978, 0.3699], ["Si", 0.9997, 0.7533, 0.3694], ["Si", 0.2552, 0.5015, 0.3655], ["Si", 0.496, 0.25, 0.3693], ["Si", 0.7501, 0.9962, 0.3651], ["Si", 0.497, 0.7494, 0.3666], ["Si", 0.7468, 0.4951, 0.3666], ["Si", 0.125, 0.125, 0.3205], ["Si", 0.375, 0.375, 0.3205], ["Si", 0.125, 0.625, 0.3205], ["Si", 0.375, 0.875, 0.3205], ["Si", 0.625, 0.125, 0.3205], ["Si", 0.875, 0.375, 0.3205], ["Si", 0.625, 0.625, 0.3205], ["Si", 0.875, 0.875, 0.3205], ["Si", 0.0, 0.0, 0.2747], ["Si", 0.25, 0.25, 0.2747], ["Si", 0.0, 0.5, 0.2747], ["Si", 0.25, 0.75, 0.2747], ["Si", 0.5, 0.0, 0.2747], ["Si", 0.75, 0.25, 0.2747], ["Si", 0.5, 0.5, 0.2747], ["Si", 0.75, 0.75, 0.2747], ["Si", 0.125, 0.375, 0.2289], ["Si", 0.375, 0.125, 0.2289], ["Si", 0.125, 0.875, 0.2289], ["Si", 0.375, 0.625, 0.2289], ["Si", 0.625, 0.375, 0.2289], ["Si", 0.875, 0.125, 0.2289], ["Si", 0.625, 0.875, 0.2289], ["Si", 0.875, 0.625, 0.2289], ["Si", 0.0, 0.25, 0.1831], ["Si", 0.25, 0.0, 0.1831], ["Si", 0.0, 0.75, 0.1831], ["Si", 0.25, 0.5, 0.1831], ["Si", 0.5, 0.25, 0.1831], ["Si", 0.75, 0.0, 0.1831], ["Si", 0.5, 0.75, 0.1831], ["Si", 0.75, 0.5, 0.1831], ["Si", 0.125, 0.125, 0.1374], ["Si", 0.375, 0.375, 0.1374], ["Si", 0.125, 0.625, 0.1374], ["Si", 0.375, 0.875, 0.1374], ["Si", 0.625, 0.125, 0.1374], ["Si", 0.875, 0.375, 0.1374], ["Si", 0.625, 0.625, 0.1374], ["Si", 0.875, 0.875, 0.1374], ["Si", 0.0002, 0.0028, 0.0905], ["Si", 0.2479, 0.2513, 0.09], ["Si", 0.0017, 0.4988, 0.0909], ["Si", 0.2542, 0.7475, 0.0904], ["Si", 0.5011, 0.0004, 0.0921], ["Si", 0.749, 0.2486, 0.0908], ["Si", 0.4974, 0.5014, 0.0899], ["Si", 0.7498, 0.7507, 0.0915], ["Si", 0.1217, 0.3726, 0.0419], ["Si", 0.3767, 0.1251, 0.0461], ["Si", 0.1343, 0.8838, 0.0465], ["Si", 0.3723, 0.6182, 0.0402], ["Si", 0.6225, 0.3761, 0.045], ["Si", 0.8731, 0.1234, 0.0432], ["Si", 0.6279, 0.878, 0.0455], ["Si", 0.876, 0.6278, 0.0461], ["Si", 0.9713, 0.2711, 0.9979], ["Si", 0.2838, 0.9802, 0.9987], ["Si", 0.0235, 0.7452, 0.0045], ["Si", 0.2129, 0.5213, 0.9944], ["Si", 0.517, 0.23, 0.0006], ["Si", 0.7265, 0.0253, 0.9963], ["Si", 0.4862, 0.7685, 0.0013], ["Si", 0.7686, 0.4804, 0.0014], ["O", 0.0978, 0.4445, 0.833], ["Ti", 0.6847, 0.1823, 0.6918], ["O", 0.2246, 0.7043, 0.8938], ["O", 0.9453, 0.9474, 0.6638], ["O", 0.6755, 0.5563, 0.729], ["O", 0.2577, 0.0312, 0.9474], ["O", 0.5858, 0.7992, 0.7495], ["Ti", 0.3832, 0.581, 0.6554], ["Ti", 0.8831, 0.6458, 0.8588], ["O", 0.7589, 0.9732, 0.9463], ["Ti", 0.578, 0.4156, 0.7339], ["O", 0.678, 0.1849, 0.8595], ["Ti", 0.3971, 0.0426, 0.9039], ["O", 0.1537, 0.029, 0.6577], ["Ti", 0.4206, 0.786, 0.7322], ["O", 0.9777, 0.5608, 0.5782], ["Ti", 0.9935, 0.4888, 0.7912], ["O", 0.4902, 0.6808, 0.8689], ["Ti", 0.717, 0.0351, 0.8797], ["Ti", 0.7172, 0.9178, 0.7629], ["Ti", 0.2843, 0.5035, 0.775], ["O", 0.0798, 0.2369, 0.6914], ["O", 0.522, 0.2478, 0.7089], ["Ti", 0.4545, 0.3629, 0.902], ["O", 0.4597, 0.4876, 0.5111], ["Ti", 0.0271, 0.0684, 0.699], ["O", 0.2773, 0.7345, 0.5154], ["O", 0.6631, 0.8362, 0.5698], ["O", 0.1213, 0.6384, 0.9923], ["O", 0.4076, 0.1819, 0.8649], ["O", 0.7537, 0.6647, 0.6448], ["O", 0.7381, 0.6738, 0.8868], ["Ca", 0.166, 0.682, 0.5828], ["O", 0.1817, 0.8899, 0.5915], ["O", 0.3421, 0.9144, 0.8725], ["O", 0.9383, 0.8099, 0.8563], ["Ca", 0.2774, 0.1761, 0.7219], ["O", 0.6798, 0.9608, 0.8225], ["Ti", 0.9803, 0.1964, 0.8889], ["O", 0.6261, 0.1634, 0.6373], ["O", 0.1177, 0.1427, 0.4759], ["O", 0.8909, 0.3195, 0.577], ["O", 0.1217, 0.5363, 0.7477], ["O", 0.7576, 0.0553, 0.5642], ["O", 0.3645, 0.5616, 0.5934], ["O", 0.9335, 0.3559, 0.7605], ["O", 0.4539, 0.4663, 0.7664], ["O", 0.8769, 0.3068, 0.8687], ["Ti", 0.2428, 0.9478, 0.7794], ["Ti", 0.9989, 0.828, 0.7979], ["Ca", 0.8096, 0.4742, 0.6229], ["O", 0.9916, 0.4273, 0.4959], ["O", 0.3261, 0.0902, 0.7915], ["O", 0.2543, 0.749, 0.659], ["Ti", 0.3513, 0.7469, 0.8527], ["O", 0.2797, 0.3128, 0.5063], ["Ca", 0.5484, 0.1362, 0.8004], ["O", 0.4463, 0.304, 0.5843], ["O", 0.1359, 0.9092, 0.8241], ["O", 0.3471, 0.9258, 0.7136], ["O", 0.7758, 0.8197, 0.705], ["O", 0.0078, 0.5859, 0.8934], ["O", 0.7113, 0.5433, 0.957], ["O", 0.9548, 0.6612, 0.795], ["O", 0.1212, 0.0425, 0.7469], ["Ti", 0.8791, 0.7849, 0.6544], ["O", 0.7463, 0.3452, 0.6881], ["O", 0.1151, 0.6183, 0.4715], ["Ti", 0.8005, 0.8856, 0.5478], ["O", 0.4547, 0.2547, 0.9507], ["O", 0.8033, 0.7932, 0.496], ["O", 0.6037, 0.4239, 0.8742], ["O", 0.0063, 0.6945, 0.6714], ["Ca", 0.1005, 0.8841, 0.9031], ["O", 0.6243, 0.1205, 0.4705], ["Ti", 0.2653, 0.247, 0.8338], ["O", 0.9332, 0.0164, 0.5075], ["Ti", 0.5884, 0.599, 0.9134], ["O", 0.9214, 0.8404, 0.5917], ["O", 0.5541, 0.009, 0.9051], ["O", 0.3107, 0.3878, 0.8685], ["Ti", 0.3024, 0.9133, 0.6393], ["O", 0.4197, 0.868, 0.6036], ["O", 0.2784, 0.5981, 0.8242], ["Ca", 0.549, 0.0226, 0.5795], ["O", 0.6574, 0.054, 0.7374], ["O", 0.0141, 0.2144, 0.9495], ["O", 0.1263, 0.7962, 0.7476], ["O", 0.8641, 0.1491, 0.7008], ["O", 0.5583, 0.7263, 0.9553], ["O", 0.8926, 0.059, 0.8802], ["Ti", 0.6585, 0.6934, 0.6971], ["O", 0.3952, 0.0873, 0.6388], ["Ti", 0.1501, 0.6764, 0.7068], ["Ti", 0.3551, 0.4074, 0.5518], ["O", 0.2122, 0.5235, 0.6639], ["O", 0.3606, 0.8164, 0.7911], ["O", 0.014, 0.1141, 0.5834], ["O", 0.3249, 0.634, 0.7293], ["O", 0.6152, 0.6406, 0.4775], ["O", 0.4611, 0.4984, 0.9345], ["O", 0.262, 0.3274, 0.7782], ["O", 0.3853, 0.8727, 0.9861], ["Ti", 0.4507, 0.2383, 0.6439], ["O", 0.1729, 0.3914, 0.5852], ["O", 0.4886, 0.4644, 0.6719], ["O", 0.8297, 0.4978, 0.8258], ["O", 0.6281, 0.1354, 0.9885], ["O", 0.6571, 0.3254, 0.7834], ["O", 0.2118, 0.4783, 0.9412], ["Ti", 0.731, 0.358, 0.8395], ["O", 0.4968, 0.7126, 0.6763], ["O", 0.1305, 0.1815, 0.8574], ["O", 0.8701, 0.378, 0.9856], ["O", 0.9764, 0.8095, 0.9588], ["O", 0.8084, 0.2464, 0.4997], ["O", 0.9815, 0.4219, 0.6605], ["Ca", 0.7765, 0.7659, 0.9552], ["Ti", 0.0129, 0.4184, 0.5561], ["Ti", 0.9189, 0.3147, 0.7032], ["O", 0.2979, 0.2991, 0.6621], ["Ti", 0.8757, 0.1567, 0.5459], ["O", 0.4875, 0.9517, 0.5086], ["Ti", 0.046, 0.9729, 0.6095], ["Ti", 0.1507, 0.3758, 0.6483], ["O", 0.8868, 0.9244, 0.7711], ["Ti", 0.1716, 0.5425, 0.885], ["Ca", 0.4738, 0.7553, 0.5395]]}, "definitions": "The barrier for holes is the channel's valence edge less the insulator's, and that for electrons is the insulator's conduction edge less the channel's. By our own rule, the glass's valence edge passes over one filled level for every 20 anions, which in oxides usually puts it 0.2 to 0.7 eV under the highest, and with nitrogen can put it further. Its conduction edge passes over up to as many empty levels that are spread over fewer than ten atoms.", "run_times": ["r²SCAN and HSE06 on the channel's crystal in our DFT code (8 atoms): 26 s on 16 vCPUs (Intel Xeon).", "melt, quench and vibrations of the glass with PET-MAD, 6 runs (112 atoms): 832 to 1,968 s each on 4 vCPUs (AMD EPYC, Intel Xeon).", "r²SCAN relaxation of the glass in our DFT code, 6 runs (112 atoms): 443 to 1,408 s each on 16 vCPUs (Intel Xeon).", "levels of the glass in our DFT code, once with HSE06 and twice with dielectric-dependent PBE0, 6 runs (112 atoms): 625 to 1,072 s each on 16 vCPUs (Intel Xeon).", "melt and quench of the insulator on the channel with PET-MAD, 10 runs (216 atoms): 428 to 1,258 s each on 16 vCPUs (AMD EPYC, Intel Xeon).", "r²SCAN relaxation of the stack in our DFT code, 10 runs (216 atoms): 122 to 504 s each on 16 vCPUs (AMD EPYC, Intel Xeon)."]}